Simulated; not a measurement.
{"formula": "Ho2Sn2O7", "space_group": "Fd-3m", "property": "surface energy and band edges", "of": {"face": "(1 1 0)", "terminations": ["2 O, with HoSn at 0.26 Å beneath it as cut", "HoSnO3, with 2 O at 1.57 Å beneath it as cut"]}, "method": {"name": "r²SCAN on a slab, with HSE06 for the band edges that are marked so", "program": "our DFT code", "known_error": "We haven't tested such a face's values against measurement."}, "notes": ["The surface stress is rough: in our test on one face of a metal, it went from 0.8 to 1.9 N/m with the mesh and the thickness.", "The cut breaks 10.6 Ho–O (2.24 to 2.48 Å) and 7.9 Sn–O (2.05 Å) bonds per nm², for the two new faces together.", "The slab's two sides differ, so its energy and stress are their means, and any pair of numbers is in the order of the terminations.", "The slab is bare and stoichiometric. A learned potential (PET-OMat) chose its cut and starting positions, from which r²SCAN relaxed it, with its middle held. A reconstruction may have been missed.", "The values leave out spin–orbit coupling.", "The remaining notes are on the crystal's structure and ground state.", "Ho is calculated as trivalent, with its 4f electrons held in the core, so their moment and levels are left out. Its PAW file is pslibrary's, regenerated with an added f projector that was set by agreement with VASP.", "The gap in r²SCAN is usually too narrow, but the 4f levels that are left out, above all Pr's and Tb's, can really lie inside a wide gap, and make the real one narrower still.", "The ground state's values with spin–orbit coupling are our DFT code's without it, plus the changes that VASP finds in r²SCAN, since our DFT code can't add it with our PAW files that hold 4f electrons in the core."], "caution": "Some of these results are doubtful; see the notes after them.", "structure": {"origin_choice": 2, "cell": {"a": 10.355}, "sites": [["Ho", "16c", 0, 0, 0], ["Sn", "16d", 0.5, 0.5, 0.5], ["O", "8a", 0.125, 0.125, 0.125], ["O", "48f", 0.4112, 0.125, 0.125]], "relaxed_in": "r²SCAN", "starting_structure": "a calculated one from the Materials Project", "slab": {"atoms": 110, "thickness_A": 18.3, "surface_cell": {"a": 7.32, "b": 10.35, "gamma": 90.0}}}, "values": {"mean_surface_energy_J_per_m2": 1.67, "ionisation_energy_eV": null, "electron_affinity_eV": null, "mean_tensile_surface_stress_averaged_over_directions_N_per_m": 1.6, "outer_atoms_move_out_from_slab_middle_A": [{"O": -0.02}, {"Ho": -0.25, "Sn": 0.03, "O": {"least": -0.18, "greatest": 0.79}}]}, "ground_state": {"method": "r²SCAN", "program": "our DFT code", "energy_above_hull_meV_per_atom": 0, "magnetic_order_without_4f_moments": "none"}, "notes_on_the_results": {"notes": ["Once relaxed, the slab seems to have an electric field inside, which tilts its levels from one face to the other. So its levels are unreliable, and aren't given as values.", "Relaxing moves O atoms by up to 1.1 Å, so the values are of a face that has rearranged, and may no longer end as it was cut.", "The slab has no gap, because its faces have states of their own or charge passes between them. Moments or a larger reconstruction could open a gap and lower the energy.", "Another cut of this face gives 1.41 J/m²."]}, "run_times": {"this_property": ["The learned potential PET-OMat, first guess at the structure, which DFT may not use (22 atoms): 15 s on 4 vCPUs (AMD EPYC).", "The learned potential PET-OMat, screening and relaxations of candidate slabs, 5 runs: from 81 s (at most 128 atoms, 1 face) to 7.6 min (at most 128 atoms, 7 faces) on 16 vCPUs, summing to 17 min.", "Our DFT code, r²SCAN single point, 25 runs: from 17 s (66 atoms, 9 k-points, cell with vacuum) to 25 min (176 atoms, 32 k-points, cell with vacuum) on 16 vCPUs, summing to 2.1 h.", "Our DFT code, r²SCAN single point, 4 runs: from 12 s (22 atoms, 48 k-points) to 44 s (44 atoms, 30 k-points) on 4 vCPUs (AMD EPYC), summing to 1.9 min.", "Our DFT code, r²SCAN relaxation in a fixed cell, 8 runs (cell with vacuum): from 35 s (66 atoms, 6 k-points, 5 steps) to 13 min (176 atoms, 15 k-points, 8 steps) on 16 vCPUs (AMD EPYC), summing to 24 min.", "Our DFT code, r²SCAN single point with band energies, 2 runs (cell with vacuum): 2.1 min (110 atoms, 6 k-points, bands at 14 k-points) and 19 min (176 atoms, 32 k-points, bands at 15 k-points) on 16 vCPUs (AMD EPYC).", "Our DFT code, r²SCAN single point with band energies (22 atoms, 3×3×3 k-mesh, bands at 1 k-point): 9 s on 4 vCPUs (AMD EPYC).", "Our DFT code, HSE06 single point, 3 runs: from 18 s (22 atoms, 3×3×3 k-mesh) to 1.8 h (66 atoms, 4 k-points, cell with vacuum) on 16 vCPUs, summing to 2.7 h.", "Our DFT code, HSE06 single point (110 atoms, 9 k-points, cell with vacuum): 4.8 h on 32 vCPUs (Intel Xeon).", "Our DFT code, r²SCAN single point, 2 runs (22 atoms): 12 s (42 k-points) and 99 s (704 k-points) on 4 vCPUs.", "Together these used 246 vCPU-hours.", "These runs were for 7 cuts of its faces together."]}}